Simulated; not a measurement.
{"formula": "CaAg2GeSe4", "space_group": "I222", "property": "Seebeck coefficient against doping and temperature", "of": {"carriers": "electrons"}, "method": {"name": "Boltzmann equation at a constant relaxation time, on r²SCAN's bands with spin–orbit coupling and without rVV10", "program": "The DFT code and BoltzTraP2 26.3.1", "known_error": "In our tests on 18 doped crystals with gaps under 1 eV in r²SCAN, it missed 76 measured coefficients by 24 μV/K in the median, and nine in ten by under 100."}, "notes": ["BoltzTraP2 interpolated the bands from 192 k-points that symmetry leaves distinct, and misses further points near the edges by about 1 meV.", "Each mass is that of one parabolic band with as many electrons and the same conductivity or Seebeck coefficient. Those are of the electrons alone, and count the undoped crystal's own among them.", "The values without an axis are for grains of all orientations side by side.", "While one sign of carrier conducts, the coefficient depends on how the relaxation time changes with energy, and not on its length. The second set of values has scattering in proportion to the density of states, which in doped crystals missed measurements by more, nearly always falling short, and sometimes had the wrong sign.", "Doping only moves the Fermi level in the static crystal's bands, which is crude at 10²¹ per cm³. Phonon drag and polarons are left out, and whether the crystal can be so doped or so heated isn't calculated.", "The remaining notes are on the crystal's structure and ground state.", "r²SCAN+rVV10 puts Cu's and Ag's filled d levels too high, so such a compound's gap is typically 0.6 to 1.1 eV too narrow, and can close."], "caution": "Some of these results are doubtful; see the notes after them.", "structure": {"cell": {"a": 7.121, "b": 7.367, "c": 7.431}, "sites": [["Ag", "4g", 0, 0.2997, 0], ["Ca", "2b", 0.5, 0, 0], ["Ge", "2c", 0, 0, 0.5], ["Se", "8k", 0.191, 0.1847, 0.3157]], "relaxed_in": "r²SCAN+rVV10", "starting_structure": "a calculated one, made by putting other elements into a structure from the Materials Project or the Crystallography Open Database and relaxing it with the learned potential PET-OMat"}, "values": {"net_doping_per_cm3": [1e+18, 1e+19, 1e+20, 1e+21], "seebeck_coefficient_microvolt_per_K": {"300 K": [-383, -225, -78, -44], "600 K": [-50, -238, -142, -73], "900 K": [-11, -95, -190, -95]}, "seebeck_coefficient_with_scattering_by_density_of_states_microvolt_per_K": {"300 K": [-306, -169, -45, 46], "600 K": [40, -149, -87, 32], "900 K": [67, 9, -106, 14]}, "seebeck_coefficient_by_axis_microvolt_per_K": {"a": {"300 K": [-382, -224, -79, -53], "600 K": [-60, -242, -146, -80], "900 K": [-23, -107, -196, -100]}, "b": {"300 K": [-405, -227, -77, -34], "600 K": [-225, -282, -140, -61], "900 K": [-172, -219, -189, -83]}, "c": {"300 K": [-364, -224, -78, -40], "600 K": [50, -196, -141, -71], "900 K": [75, -9, -181, -97]}}, "conductivity_over_relaxation_time_1e18_per_ohm_m_s": {"300 K": [0.085, 0.79, 7.1, 45], "600 K": [0.52, 0.87, 6.7, 43], "900 K": [1.7, 1.8, 6.1, 39]}, "conductivity_over_relaxation_time_by_axis_1e18_per_ohm_m_s": {"a": {"300 K": [0.11, 1.0, 8.9, 63], "600 K": [0.64, 1.1, 8.4, 60], "900 K": [2.1, 2.3, 7.9, 54]}, "b": {"300 K": [0.07, 0.67, 6.0, 33], "600 K": [0.31, 0.69, 5.6, 31], "900 K": [0.95, 1.2, 5.0, 29]}, "c": {"300 K": [0.078, 0.71, 6.4, 38], "600 K": [0.61, 0.83, 6.0, 37], "900 K": [2.1, 2.0, 5.5, 34]}}, "undoped_seebeck_coefficient_microvolt_per_K": {"300 K": -16, "600 K": -7, "900 K": -1}, "undoped_seebeck_coefficient_with_scattering_by_density_of_states_microvolt_per_K": {"300 K": 84, "600 K": 72, "900 K": 73}, "undoped_seebeck_coefficient_by_axis_microvolt_per_K": {"a": {"300 K": -30, "600 K": -17, "900 K": -13}, "b": {"300 K": -273, "600 K": -197, "900 K": -165}, "c": {"300 K": 121, "600 K": 91, "900 K": 84}}, "undoped_conductivity_over_relaxation_time_1e18_per_ohm_m_s": {"300 K": 0.028, "600 K": 0.51, "900 K": 1.7}, "undoped_conductivity_over_relaxation_time_by_axis_1e18_per_ohm_m_s": {"a": {"300 K": 0.034, "600 K": 0.63, "900 K": 2.1}, "b": {"300 K": 0.016, "600 K": 0.29, "900 K": 0.93}, "c": {"300 K": 0.034, "600 K": 0.62, "900 K": 2.1}}, "undoped_carriers_of_each_sign_per_cm3": {"300 K": 1.7e+17, "600 K": 3.4e+18, "900 K": 1.2e+19}, "fermi_level_above_the_conduction_band_bottom_eV": {"300 K": [-0.05, 0.01, 0.13, 0.44], "600 K": [-0.1, -0.04, 0.11, 0.41], "900 K": [-0.12, -0.09, 0.07, 0.37]}, "conductivity_mass_in_electron_masses": {"300 K": [0.35, 0.36, 0.4, 0.63], "600 K": [0.39, 0.39, 0.42, 0.66], "900 K": [0.44, 0.44, 0.47, 0.72]}, "seebeck_mass_in_electron_masses": {"300 K": [0.54, 0.55, 0.58, 1.5], "600 K": [0.58, 0.58, 0.61, 1.3], "900 K": [0.65, 0.66, 0.7, 1.1]}, "highest_power_factor_over_relaxation_time_1e10_W_per_m_K2_s": {"300 K": 8.8, "600 K": 23, "900 K": 35}, "doping_at_that_power_factor_per_cm3": {"300 K": 1e+21, "600 K": 1e+21, "900 K": 1e+21}, "seebeck_coefficient_at_that_power_factor_microvolt_per_K": {"300 K": -44, "600 K": -73, "900 K": -95}, "with_a_coefficient_of_at_least_100_microvolt_per_K": {"highest_power_factor_over_relaxation_time_1e10_W_per_m_K2_s": {"300 K": 4.9, "600 K": 14, "900 K": 35}, "doping_at_that_power_factor_per_cm3": {"300 K": 4e+19, "600 K": 2e+20, "900 K": 8e+20}, "seebeck_coefficient_at_that_power_factor_microvolt_per_K": {"300 K": -130, "600 K": -116, "900 K": -101}}, "gap_of_these_bands_eV": 0.2}, "ground_state": {"method": "r²SCAN+rVV10", "program": "dft", "energy_above_hull_meV_per_atom": 45, "magnetic_order": "none"}, "notes_on_the_results": {"notes": ["The undoped crystal's own electrons and holes change the coefficient by 10 μV/K or more up to 10¹⁸ per cm³ at 300 K, up to 10¹⁹ at 600 K and up to 10²⁰ at 900 K, and the second set's often at heavier doping and lower temperature too. Those values hang on the gap, and on giving electrons and holes the same relaxation time. r²SCAN usually makes a gap too narrow. HSE06 gives these bands a gap of 0.63 eV.", "The bands have a gap of 0.20 eV, against a gap of 0.20 eV without spin–orbit coupling.", "Within 0.3 eV of their bottom, the conduction bands have minima at Γ (one valley) and at the zone-boundary point k = (0, 0, 1) (one valley, 0.01 eV higher). Here k is in the reciprocal axes of the conventional cell. Valleys with a barrier of under 15 meV between them count as one.", "The undoped values hang on the gap, and the coefficient above all on the assumption that electrons and holes have the same relaxation time. At 300, 600 and 900 K the two sets disagree even in its sign, so the bands alone don't settle it.", "The highest power factor is sought among the dopings of 10¹⁷ to 10²¹ per cm³ that give the coefficient the carriers' own sign, and leave the Fermi level within 0.5 eV of the gap. At 300, 600 and 900 K it is still rising at one of those limits. At 300, 600 and 900 K its coefficient is under 100 μV/K in size, so the carriers' own conduction of heat would leave a poor thermoelectric."]}, "run_times": {"this_property": ["r²SCAN single point, 2 runs (8 atoms): 10 s (45 k-points) and 19 s (192 k-points) on 4 vCPUs (AMD EPYC).", "r²SCAN single point with band energies, 2 runs (8 atoms, 108 k-points): 15 s (bands at 8 k-points) and 37 s (bands at 102 k-points) on 4 vCPUs (AMD EPYC).", "r²SCAN+SOC single point with band energies, 4 runs (8 atoms, 108 k-points): from 13 s (bands at 25 k-points) to 37 s (bands at 82 k-points) on 16 vCPUs, summing to 93 s.", "BoltzTraP2, band interpolation and Boltzmann transport (8 atoms, 6 bands, 192 irreducible k-points): 12 s on 4 vCPUs (AMD EPYC).", "BoltzTraP2, band interpolation and search for valleys (8 atoms, 6 bands, 192 irreducible k-points): 9 s on 4 vCPUs (AMD EPYC).", "Together these used 32 vCPU-minutes."]}}